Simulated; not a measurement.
{"series": "The residual resistivity of Al3Sc (L12) with Re on sites of Al", "what_changes": "their number", "about": "These values are gathered from the members' own records, and the series may have further members that aren't given here. A pair of members is compared in the methods that have both. The methods disagree on it if two put it in opposite orders, each by more than any stated margin, and it's otherwise too close to tell if one is within that margin. Signs are counted likewise. A percentage is null where the mean size is within the margin. Agreement between methods doesn't show that they're right.", "quantities": [{"quantity": "the residual resistivity, in µΩ·cm", "methods_and_checks": ["The Kubo–Greenwood formula on plane-wave DFT in VASP, with our own extrapolation from an added scattering rate η to none, in three random supercells of about 200 sites, with their atoms at rest after relaxations by a learned potential and then PBEsol. The cells' scatter leaves a value unsure by several per cent or more, in all the methods alike, so close members' order is unsure. We didn't calculate whether a crystal would hold so much disorder. We compared about 680 of our results with about 3 defects for each 100 sites, in PBEsol, with the dilute limit by another method and program, which they needn't match exactly. In hosts with ample carriers, about 530 defects with no spin gave a median of 0.99 times that limit, with four fifths between 0.78 and 1.22 times, and all between 0.3 and 2.5. Another 70 weak scatterers, whose limit is under 5 µΩ·cm, gave 0.8 to 2.3 times, and 34 that were run with spin 0.2 to 1.9. In semimetals and other hosts with few carriers, 46 gave 0.1 to 3.3 times. That leaves out the cases that we call unresolved and ten whose guests lay in another place, and no larger amount was compared. The functionals share these errors, so their spread is no bound on them. This method narrowly passed its lab check on crystals. r²SCAN (or PBEsol, for three with moments) was off by a factor of 1.32 on average, where our limit for passing is 1.35, against the measured residual resistivities of 21 crystals with 2 to 26% of vacancies or solutes. It gave 0.6 to 1.3 times the measured value, but 3.5 times for one nitride whose perfect crystal is unstable. It put in the right order all ten pairs that differ only in amount, and whose measured values differ by over 20%. None had interstitials or exchanged atoms, and none was of NiAl, TiN, Ru, Mo, Rh or Ir."], "members": [{"member": "2.9 for each 100 of all its sites, which is 4% of its Al sites", "r²SCAN": 70.7, "PBEsol": 71.8, "LDA": 72.4}, {"member": "12.0 for each 100 of all its sites, which is 16% of its Al sites", "r²SCAN": 162.0, "PBEsol": 157.0, "LDA": 157.0}], "agreement": {"margin": 2.0, "all methods": {"on_each_member's_sign": {"agree": 2, "disagree": 0}, "on_each_pair's_order": {"agree": 1, "disagree": 0}}, "PBEsol against r²SCAN": {"on_each_member's_sign": {"agree": 2, "disagree": 0}, "on_each_pair's_order": {"agree": 1, "disagree": 0}, "mean_difference": -1.95, "mean_absolute_difference_as_percent_of_the_mean_size": 2.6, "mean_absolute_difference_in_changes_between_members_as_percent_of_their_mean_size": 6.7}, "LDA against r²SCAN": {"on_each_member's_sign": {"agree": 2, "disagree": 0}, "on_each_pair's_order": {"agree": 1, "disagree": 0}, "mean_difference": -1.65, "mean_absolute_difference_as_percent_of_the_mean_size": 2.9, "mean_absolute_difference_in_changes_between_members_as_percent_of_their_mean_size": 7.3}}}]}